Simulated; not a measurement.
{"formula": "Tl3Bi2ScS6", "space_group": "C2/m", "property": "band gap", "method": {"name": "HSE06, without phonons or spin–orbit coupling, but for the values that name the coupling", "program": "dft", "known_error": "In our tests on 56 compounds of Tl, Pb or Bi, HSE06 without spin–orbit coupling missed the measured gap by 0.5 eV on average, and was usually too wide."}, "notes": ["The change that spin–orbit coupling makes to the gap is from HSE06 made self-consistent with it.", "In our tests on 16 gaps under 4 eV, HSE06 with the coupling was 0.2 eV narrower than measured on average, and it can be 1 eV narrower in an ionic crystal.", "Coordinates of k are in the reciprocal axes of the conventional cell."], "values": {"band_gap_eV": 1.37, "gap_type": "indirect", "valence_top_at": "zone-boundary point k = (0, 0, 0.5)", "conduction_bottom_at": "zone-boundary point k = (0.5, 0.5, −0.5)", "least_direct_gap_eV": 1.83, "least_direct_gap_at": "zone-boundary point k = (0, 1, 0)", "band_gap_with_spin_orbit_eV": 1.04, "least_direct_gap_with_spin_orbit_eV": 1.47}, "structure": {"cell": {"a": 6.933, "b": 11.977, "c": 7.717, "beta": 107.32}, "sites": [["Tl", "2a", 0, 0, 0], ["Tl", "4g", 0, 0.3299, 0], ["Bi", "4h", 0, 0.1666, 0.5], ["Sc", "2d", 0, 0.5, 0.5], ["S", "4i", 0.2568, 0, 0.7062], ["S", "8j", 0.2227, 0.3439, 0.7012]], "relaxed_in": "r²SCAN+rVV10", "starting_structure": "a calculated one from the Alexandria database"}, "ground_state": {"method": "r²SCAN+rVV10", "program": "dft", "energy_above_hull_meV_per_atom": 4, "band_gap_eV": 1.05, "band_gap_with_spin_orbit_eV": 0.75, "magnetic_order": "none"}, "run_times": {"this_property": ["HSE06 single point with band energies, 2 runs (12 atoms, bands at 2 k-points): 18 s (18 k-points) and 45 s (48 k-points) on 16 vCPUs (Intel Xeon).", "HSE06+SOC single point with band energies (12 atoms, 18 k-points, bands at 2 k-points): 2.4 min on 16 vCPUs (Intel Xeon).", "Together these used 55 vCPU-minutes."]}}